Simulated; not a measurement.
{"formula": "Sc8SiAs3Te4", "space_group": "R-3m", "property": "relaxed structure and formation energy", "method": {"name": "r²SCAN", "program": "dft", "known_error": "On compounds other than oxides and halides in our tests, it missed measured formation enthalpies by 0.06 eV per atom and volumes by 1.6% on average. Its competing phases and elements may have used any of our builds. Put on one zero, their energies agreed within 0.13 meV per atom in nine of ten, but about one magnetic run in fifty ended in another state."}, "notes": ["A learned potential took the relaxation's first steps, and DFT finished it. No distortion of lower symmetry was looked for, except any that an order of spins or orbitals brings, so the crystal may be unstable against one.", "The values with spin–orbit coupling rest on a further run, with no atom moved. All the others leave it out.", "The hull is built from a list of measured and predicted phases of these elements, in the same method. Most of those were relaxed by a learned potential and then loosely by DFT, which in a few left the potential's cell as it was.", "In our tests the cohesive energies of 22 transition metals missed by 0.4 eV per atom on average, and a compound carries its elements' errors in proportion.", "The states at the Fermi level are averaged over about 0.1 eV.", "A label such as Sc1 counts that element's sites, in the structure's order.", "The formation energy is relative to hcp Sc (ferromagnetic in r²SCAN, unlike the real metal; the moments lower that metal by about 40 meV per Sc atom), diamond Si, black As (not its usual form) and trigonal Te.", "Our list of phases has no other structure of this formula, so none was compared."], "values": {"formation_energy_eV_per_atom": -1.414, "energy_above_hull_meV_per_atom": 26, "cohesive_energy_eV_per_atom": 4.83, "band_gap_eV": 0.0, "states_at_fermi_level_per_eV_per_atom": 0.42, "unenhanced_sommerfeld_coefficient_mJ_per_K2_per_mol_of_atoms": 0.98, "density_g_per_cm3": 5.08, "volume_Å3_per_atom": 22.96, "magnetic_order": "none", "formation_energy_with_spin_orbit_eV_per_atom": -1.41, "band_gap_with_spin_orbit_eV": 0.0, "states_at_fermi_level_with_spin_orbit_per_eV_per_atom": 0.42, "dimensions_of_bonding": 3, "is_polar": false, "nearest_neighbours_Å": {"Sc–Si": 2.68, "Sc–As": 2.71, "Sc–Te": 2.97}, "neighbours": {"Sc1": "3 As at 2.71 Å, 3 Te at 2.99 Å and 3 Sc at 3.70 Å [ScAs₃Te₃ octahedron, angles 84 to 95°]", "Sc2": "1 Si at 2.68 Å, 2 As at 2.73 Å, 3 Te (2 at 2.97 and 1 at 3.01 Å) and 3 Sc (2 at 3.66 and 1 at 3.70 Å)", "Si": "6 Sc at 2.68 Å [octahedron, angles 86 to 94°]", "As": "6 Sc (2 at 2.71 and 4 at 2.73 Å)", "Te1": "6 Sc at 3.01 Å", "Te2": "6 Sc (4 at 2.97 and 2 at 2.99 Å)"}, "lowest_mixture_of_other_formulas": [{"formula": "Sc2AsTe", "space_group": "P6_3/mmc", "share_of_atoms": 0.75, "formation_energy_eV_per_atom": -1.547, "structure_is_by_analogy": true}, {"formula": "Sc5Te6", "space_group": "P-3m1", "share_of_atoms": 0.115, "formation_energy_eV_per_atom": -1.433, "structure_is_by_analogy": true}, {"formula": "ScSi", "space_group": "Cmcm", "share_of_atoms": 0.094, "formation_energy_eV_per_atom": -0.87, "structure_is_from": "the Materials Project"}, {"formula": "Sc5Si3", "space_group": "P6_3/mcm", "share_of_atoms": 0.042, "formation_energy_eV_per_atom": -0.81, "structure_is_from": "the Materials Project"}], "energy_above_that_mixture_meV_per_atom": 26}, "structure": {"cell": {"a": 7.972, "c": 20.023}, "sites": [["Sc", "6c", 0, 0, 0.2618], ["Sc", "18h", 0.1643, 0.8357, 0.0716], ["Si", "3a", 0, 0, 0], ["As", "9e", 0.5, 0, 0], ["Te", "3b", 0, 0, 0.5], ["Te", "9d", 0.5, 0, 0.5]], "relaxed_in": "r²SCAN", "before_relaxation": {"source": "a calculated one from the Alexandria database", "space_group": "R-3m", "cell": {"a": 7.976, "c": 20.06}, "sites": [["Sc", "6c", 0, 0, 0.2617], ["Sc", "18h", 0.1643, 0.8357, 0.0716], ["Si", "3a", 0, 0, 0], ["As", "9e", 0.5, 0, 0], ["Te", "3b", 0, 0, 0.5], ["Te", "9d", 0.5, 0, 0.5]]}}, "notes_on_the_results": {"notes": ["Through its 3 As and 3 Te, Sc1 shares edges with 12 Sc, and corners with 6 Sc (Sc–As/Te–Sc 180°). Through its 2 As and 3 Te, Sc2 shares edges with 8 Sc, and corners with 9 Sc (Sc–As/Te–Sc 83 to 180°). That count leaves out Si.", "No lower state came from starting with parallel spins."]}, "run_times": {"relaxation_and_ground_state": ["The learned potential PET-MAD, first guess at the structure, which DFT may not use (16 atoms): 12 s on 4 vCPUs (Intel Xeon).", "r²SCAN single point, 2 runs (16 atoms): 11 s (108 k-points, light settings) and 16 s (3×3×3 k-mesh, spin-polarised) on 4 vCPUs (AMD EPYC).", "r²SCAN single point, 3 runs (16 atoms): from 7 s (108 k-points, spin-polarised, light settings) to 22 s (700 k-points) on 16 vCPUs (AMD EPYC), summing to 36 s.", "r²SCAN relaxation (16 atoms, 5×5×5 k-mesh, 4 steps): 12 s on 16 vCPUs (AMD EPYC).", "r²SCAN single point with band energies (16 atoms, 5×5×5 k-mesh, bands at 90 k-points): 19 s on 16 vCPUs (AMD EPYC).", "r²SCAN single point with density of states (16 atoms, 4×4×4 k-mesh, 8×8×8 k-mesh for the density of states): 15 s on 16 vCPUs (AMD EPYC).", "r²SCAN+SOC single point with density of states (16 atoms, 4×4×4 k-mesh, 8×8×8 k-mesh for the density of states): 36 s on 16 vCPUs (AMD EPYC).", "Together these used 34 vCPU-minutes."]}}